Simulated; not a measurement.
{"formula": "CaMnSe2", "space_group": "R-3m", "property": "refractive index and optical absorption", "method": {"name": "r²SCAN by independent particles, moved to HSE06's gap, without excitons, local fields, phonons or spin–orbit coupling", "program": "dft", "known_error": "We have no test on magnets, and in our tests on 54 other crystals with direct gaps over 1.2 eV, it missed the refractive index measured below the gap by 3% on average."}, "notes": ["In a magnet one shift for all transitions is crude, and those within an ion's own shell, which colour many such crystals, are missing.", "The onsets share the error of HSE06's gap. In our tests on eight chalcogenides of divalent manganese, HSE06 missed the measured gap by 0.3 eV on average, and was about 1 eV too narrow in the one oxide.", "The remaining notes are on the crystal's structure and ground state.", "r²SCAN can choose the wrong magnetic order, or give one to a crystal that really has none."], "caution": "Some of these results are doubtful; see the notes after them.", "structure": {"cell": {"a": 4.033, "c": 19.627}, "sites": [["Ca", "3a", 0, 0, 0], ["Mn", "3b", 0, 0, 0.5], ["Se", "6c", 0, 0, 0.2426]], "relaxed_in": "r²SCAN", "starting_structure": "a calculated one from the Materials Project"}, "values": {"refractive_index_at_long_wavelengths": 2.44, "electronic_permittivity": 5.94, "refractive_index_at_589_nm": 2.57, "refractive_index_at_589_nm_by_polarisation": {"across c": 2.58, "along c": 2.55}, "birefringence_at_long_wavelengths": 0.026, "birefringence_at_589_nm": 0.035, "abbe_number": 14, "onset_of_direct_absorption_at_1_per_μm_eV": 3.19, "onset_above_band_gap_eV": 0.38, "onset_of_direct_absorption_at_10_per_μm_eV": 3.74, "direct_absorption_at_589_nm_per_μm": 0, "efficiency_of_an_ideal_solar_cell_0.5_μm_thick_by_direct_absorption_percent": 2.9}, "ground_state": {"method": "r²SCAN", "program": "dft", "energy_above_hull_meV_per_atom": 59, "magnetic_order": "antiferromagnetic"}, "notes_on_the_results": {"notes": ["Every transition is moved up by 0.89 eV, which makes the least direct gap 2.91 eV, as in HSE06. The band gap in HSE06 is 2.81 eV, and without phonons nothing is absorbed between the two.", "The transition across r²SCAN's least direct gap is weak: its Kane energy 2|p|²/m is 0.02 eV, as a mean over polarisations. Several states lie at each end, and the Kane energy is summed over those at one end. The first transition at that point whose mean Kane energy is 1 eV or more lies 1.62 eV higher.", "Some polarisation reaches 1 per μm at 3.11 eV, and at 3.28 eV all of them do, a spread of 0.17 eV. By axis, it is first reached at 3.22 eV across c and 3.15 eV along c.", "Up to 10 eV, the mean ε₂, smoothed by 0.1 eV, has peaks of 8.2 at 4.9 eV and 11 at 6.9 eV.", "Sunlight (AM1.5G) offers 3.0 mA/cm² above the band gap of 2.81 eV, of which a film 500 nm thick on a mirror, with no reflection at its front, absorbs 1.3 by direct transitions. With only the radiative loss of a perfect absorber with that gap, a film's efficiency would be 2.9%.", "The order of its spins splits polarisations that the given structure makes alike, so the spread of the onsets is unsure, and the birefringence may owe something to that order.", "The remaining notes are on the crystal's structure and ground state.", "Without a U, the gap in r²SCAN of a compound with moments on an open d shell can be several times too narrow."]}, "run_times": {"this_property": ["HSE06 single point with band energies (16 atoms, 3×3×3 k-mesh, bands at 6 k-points, spin-polarised): 93 s on 16 vCPUs (Intel Xeon).", "r²SCAN single point with independent-particle optics, 2 runs (16 atoms, 128 k-points, spin-polarised): 38 s (1 k-point for the optics, 68 empty bands) and 18 min (109 empty bands, k·p interpolation between the k-points) on 16 vCPUs (AMD EPYC).", "Together these used 5.5 vCPU-hours."]}}